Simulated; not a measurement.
{"formula": "Ca2Sb2O6(O2)", "space_group": "P-1", "property": "band gap", "method": {"name": "HSE06, without phonons or spin–orbit coupling, but for the values that name the coupling", "program": "dft", "known_error": "In our tests on crystals other than halides to which it gave 4 to 6 eV, HSE06 missed 14 measured band gaps by 0.4 eV on average, nearly always too narrow, and 28 edges of absorption by as much, either way."}, "notes": ["The change that spin–orbit coupling makes to the gap is from HSE06 made self-consistent with it."], "structure": {"cell": {"a": 5.225, "b": 5.551, "c": 6.236, "alpha": 74.04, "beta": 78.94, "gamma": 84.54}, "sites": [["Ca", "2i", 0.2105, 0.4212, 0.2657], ["Sb", "2i", 0.272, 0.0684, 0.8563], ["O", "2i", 0.0163, 0.1564, 0.1148], ["O", "2i", 0.169, 0.3573, 0.644], ["O", "2i", 0.4564, 0.7675, 0.0469], ["O", "2i", 0.4854, 0.0663, 0.3856]], "relaxed_in": "r²SCAN", "starting_structure": "a calculated one from the Alexandria database"}, "values": {"band_gap_eV": 4.54, "gap_type": "direct", "valence_top_at": "Γ", "conduction_bottom_at": "Γ", "least_direct_gap_eV": 4.54, "band_gap_with_spin_orbit_eV": 4.54, "least_direct_gap_with_spin_orbit_eV": 4.54}, "ground_state": {"method": "r²SCAN", "program": "dft", "energy_above_hull_meV_per_atom": 119, "band_gap_eV": 3.31, "band_gap_with_spin_orbit_eV": 3.31, "magnetic_order": "none"}, "run_times": {"this_property": ["HSE06 single point with band energies (12 atoms, 36 k-points, bands at 7 k-points): 13 s on 16 vCPUs (AMD EPYC).", "HSE06 single point (12 atoms, 24 k-points): 7 s on 16 vCPUs (AMD EPYC).", "HSE06+SOC single point (12 atoms, 24 k-points): 37 s on 16 vCPUs (AMD EPYC).", "Together these used 15 vCPU-minutes."]}}